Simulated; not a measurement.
{"formula": "C5H6O2", "space_group": "P2_12_12_1", "property": "relaxed structure and formation energy", "method": {"name": "r²SCAN+rVV10", "program": "dft", "known_error": "On molecular and organic crystals with hydrogen in our tests, none with a Hubbard U, it put 14 formation energies 0.1 eV per atom below their measured enthalpies, and made volumes 5% too small, on average. Its competing phases and elements may have used any of our builds. Put on one zero, their energies agreed within 0.13 meV per atom in nine of ten, but about one magnetic run in fifty ended in another state."}, "notes": ["The hull is built from a list of measured and predicted phases of these elements, in the same method. Most of those were relaxed by a learned potential and then loosely by DFT, which in a few left the potential's cell as it was.", "The formation energy leaves out zero-point energy, which matters with so much hydrogen.", "The cohesive energy is relative to free atoms, and not to free molecules.", "An organic compound can lie far above the hull and still keep, since its bonds change only over high barriers.", "The groups are judged by their atoms' distances, and leave out bonds to metals.", "A label such as C1 counts that element's sites, in the structure's order.", "The formation energy is relative to graphite, H₂ molecules and O₂ molecules.", "Another structure of this formula may hold other molecules, as an isomer does, and then isn't a form of the same compound.", "In a crystal of molecules, the gap in r²SCAN+rVV10 was typically 35 to 45% narrower than by G₀W₀ in our tests."], "structure": {"cell": {"a": 5.055, "b": 8.725, "c": 9.826}, "sites": [["C", "4a", 0.0047, 0.0688, 0.4936], ["C", "4a", 0.0082, 0.8903, 0.3208], ["C", "4a", 0.1291, 0.0184, 0.3668], ["C", "4a", 0.2166, 0.3434, 0.0901], ["C", "4a", 0.2153, 0.4596, 0.9731], ["H", "4a", 0.0646, 0.8292, 0.2293], ["H", "4a", 0.1134, 0.8179, 0.8647], ["H", "4a", 0.0994, 0.4769, 0.4632], ["H", "4a", 0.0976, 0.6537, 0.6473], ["H", "4a", 0.1749, 0.4076, 0.8739], ["H", "4a", 0.1938, 0.2253, 0.0546], ["O", "4a", 0.0773, 0.1817, 0.5587], ["O", "4a", 0.1689, 0.9069, 0.8091]], "relaxed_in": "r²SCAN+rVV10", "before_relaxation": {"source": "a measured one from the Crystallography Open Database", "space_group": "P2_12_12_1", "cell": {"a": 5.37, "b": 8.971, "c": 9.92}, "sites": [["C", "4a", 0.0144, 0.0704, 0.4922], ["C", "4a", 0.0274, 0.8927, 0.3229], ["C", "4a", 0.1366, 0.0176, 0.3688], ["C", "4a", 0.1891, 0.3482, 0.0909], ["C", "4a", 0.1902, 0.4631, 0.9744], ["H", "4a", 0.0809, 0.8393, 0.2454], ["H", "4a", 0.127, 0.834, 0.862], ["H", "4a", 0.1474, 0.4849, 0.4695], ["H", "4a", 0.1535, 0.6471, 0.6427], ["H", "4a", 0.158, 0.4135, 0.887], ["H", "4a", 0.1671, 0.2458, 0.0558], ["O", "4a", 0.0756, 0.1844, 0.5539], ["O", "4a", 0.1665, 0.9099, 0.8126]]}}, "values": {"formation_energy_eV_per_atom": -0.333, "energy_above_hull_meV_per_atom": 209, "cohesive_energy_eV_per_atom": 4.81, "band_gap_eV": 2.89, "gap_is_direct": false, "least_direct_gap_eV": 2.91, "density_g_per_cm3": 1.5, "volume_Å3_per_atom": 8.34, "magnetic_order": "none", "covalent_groups_of_non_metals_per_formula_unit": {"C5H6O2": 1}, "dimensions_of_bonding": 0, "is_polar": false, "nearest_neighbours_Å": {"H–O": 0.99, "C–H": 1.08, "C–O": 1.23}, "neighbours": {"C1 and C3": "1 O at 1.23 to 1.34 Å and 2 C at 1.35 to 1.50 Å", "C2": "1 H at 1.08 Å and 2 C at 1.35 and 1.49 Å (C–C–C 112°)", "C4 and C5": "2 H at 1.09 Å (106 to 107° apart) and 2 C at 1.49 to 1.53 Å (C–C–C 105°)", "H1, H3, H4, H5 and H6": "1 C at 1.08 to 1.09 Å", "H2": "1 O at 0.99 Å, facing 1 O at 1.71 Å (O–H···O 162°)", "O1": "1 C at 1.23 Å", "O2": "1 H at 0.99 Å and 1 C at 1.34 Å"}, "lowest_mixture_of_other_formulas": [{"formula": "H2O", "space_group": "R-3", "share_of_atoms": 0.462, "formation_energy_eV_per_atom": -1.067, "structure_is_from": "the Materials Project"}, {"formula": "C", "share_of_atoms": 0.346}, {"formula": "CH4", "space_group": "I-43m", "share_of_atoms": 0.192, "formation_energy_eV_per_atom": -0.258, "structure_is_from": "the Materials Project"}], "energy_above_that_mixture_meV_per_atom": 209}, "measured": ["The calculation began from the structure of COD 2011410 (doi:10.1107/S0108270100009550).", "Measured: volume 9.19 Å³/atom (163 K, diffraction)."], "notes_on_the_results": {"notes": ["DFT reaches this structure both by itself and after a learned potential has taken the relaxation's first steps. No distortion of lower symmetry was looked for, except any that an order of spins or orbitals brings, so the crystal may be unstable against one.", "Its volume ends 9% smaller than in the measured structure from which it began. The calculation leaves out thermal and zero-point expansion.", "The strongest bonds, judged by their lengths, form separate C₅H₆O₂ groups, and the shortest contact between those is H–O at 1.71 Å. Between atoms other than H it is O–O at 2.66 Å.", "Another structure of this formula, in space group P2_1/c, is level with the crystal, and has nearly the same volume.", "The relaxed crystal is itself among the listed phases, and the Materials Project or the COD lists a sample in its space group.", "No moments survive from a start with parallel spins.", "The band gap is indirect, from a point near k = (0.25, 0, 0) to Γ. The least direct gap lies at Γ. Here k is in the reciprocal axes of the conventional cell."]}, "run_times": {"relaxation_and_ground_state": ["The learned potential PET-MAD, first guess at the structure, which DFT may not use (52 atoms): 32 s on 4 vCPUs (AMD EPYC).", "r²SCAN+rVV10 single point, 2 runs (52 atoms, 24 k-points, spin-polarised): 15 to 21 s each on 16 vCPUs (Intel Xeon).", "r²SCAN+rVV10 relaxation, 4 runs (52 atoms): from 10 s (24 k-points, 3 steps) to 27 s (24 k-points, 16 steps) on 16 vCPUs (Intel Xeon), summing to 82 s.", "r²SCAN+rVV10 single point with band energies, 2 runs (52 atoms, 24 k-points): 13 s (bands at 11 k-points) and 17 s (bands at 36 k-points) on 16 vCPUs (Intel Xeon).", "Together these used 42 vCPU-minutes."]}}